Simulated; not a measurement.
{"formula": "Na5LiCl6", "space_group": "C2/m", "property": "Bader charges", "method": {"name": "r²SCAN, with Bader's analysis of the density", "program": "our DFT code", "known_error": "In our tests on over 100 crystals, our DFT code's and VASP's mean charges of an element differed by 0.01 e in the median, and by about 0.3 e at most, in perchlorates, where our DFT code's match a calculation with all the electrons."}, "notes": ["A Bader charge is not an oxidation state: in a salt it's usually smaller, and in an alloy it also counts how the atoms share the space.", "Our own script averages the atoms' charges, and gives any maximum of the density on a bond between two like atoms of a non-metal or metalloid to those atoms.", "The remaining notes are on the crystal's structure and ground state.", "The gap of a halide in r²SCAN is typically 25 to 35% too narrow, by our tests."], "values": {"mean_charges_e": {"Na": 0.88, "Li": 0.93, "Cl": -0.89}, "mean_basin_volumes_Å3": {"Na": 9.0, "Li": 4.0, "Cl": 34.2}}, "structure": {"cell": {"a": 6.779, "b": 11.748, "c": 6.774, "beta": 109.46}, "sites": [["Na", "2a", 0, 0, 0], ["Na", "4g", 0, 0.3323, 0], ["Na", "4h", 0, 0.1665, 0.5], ["Li", "2d", 0, 0.5, 0.5], ["Cl", "4i", 0.2597, 0, 0.7406], ["Cl", "8j", 0.2429, 0.3386, 0.7446]], "relaxed_in": "r²SCAN", "starting_structure": "a calculated one from the Alexandria database"}, "ground_state": {"method": "r²SCAN", "program": "our DFT code", "energy_above_hull_meV_per_atom": 10, "magnetic_order": "none"}, "run_times": {"this_property": ["Our DFT code, r²SCAN single point with Bader charges (12 atoms, 180 k-points): 33 s on 4 vCPUs (Intel Xeon)."]}}